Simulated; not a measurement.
{"defect": "interstitial O", "place": "0.6 Å into the Si from interface 1, the upper (001) face of Si under SiO₂", "stack": "HfO₂/SiO₂ on Si(001)", "series": ["interstitial O in a stack of HfO₂/SiO₂ on Si(001), by its depth at interface 1, the upper (001) face of Si under SiO₂", "interstitial O beside site 99 in a stack of HfO₂/SiO₂ on Si(001), and in stacks of the same bonding, by the channel's share of Ge", "interstitial O beside site 99 in a stack of HfO₂/SiO₂ on Si(001), and in stacks of the same bonding, by the high-κ layer's share of Zr"], "model": "The clean cell has 289 atoms and is 10.9 × 10.9 Å in the plane. It repeats 16 Å of Si, 6 Å of amorphous SiO₂, 10 Å of amorphous HfO₂ and 6 Å of amorphous SiO₂, with no vacuum. The cell is a periodic stack of 16 Å of Si(001), at its own r²SCAN lattice in the plane, and 10 Å of amorphous HfO₂, of about 9.5 g/cm³, with 6 Å of amorphous SiO₂ between them on each side. The channel's two faces have 24 Si–O and 4 Si–H bonds, and 2 Si–Si between their own atoms. The film has just enough oxygen to close every shell. The learned potentials NEP89 and PET-MAD melted the film and cooled it over about 160 ps, with restraints that kept the faces' chosen bonds, the layers and a small dipole, and kept it from crystallising. It was chosen from several such quenches for a clean gap and a weak field in the channel, in r²SCAN. r²SCAN made and undid 24 defects in it, to let it settle, and relaxed its atoms and its period. A real interface has many local structures, and this is only one model.", "method": "Plane-wave PAW DFT in our DFT code, with waves that fade out about a cutoff of 510 eV and end at 561, the one k-point (¼, ¼, ¼) and 0.01 eV of Gaussian smearing. The meta-GGA r²SCAN and the screened hybrid HSE06 each relaxed all the atoms, at a fixed lattice. The learned potential PET-MAD, which knows no charge, relaxed 122 starts near this site and proposed 11 forms. Rough neutral single points, and then the relaxed states' orbitals, suggested which charges could be stable with the Fermi level between about -1.6 and 2.7 eV on HSE06's scale below. No charge past ±4 was tried, nor past ±2 in a cell that differs from the clean one only by an O atom or an added H. r²SCAN relaxed the likeliest forms, and some that were built by rule, with the charge +1, 0, −1 or −2. In each charge that it held, it also relaxed any new form among the lowest two that another learned potential found from those forms and 32 or more distortions. That search had two rounds, whose starts and forms are counted together, repeats included. The second had more and other distortions, and handed up to twice as many forms to r²SCAN. HSE06 relaxed the lowest of them and further starts, with the charge +1 or 0. Each charge's lowest state was then solved again, in every functional, with a free spin and a search for lower electronic states. A charge counts only if it stays at the defect. Its periodic images are removed by this study's own solution of Komsa and Pasquarello's model, with a Gaussian charge and a fitted dipole between layers of calculated permittivity, lined up at the far atoms. As a check, HSE06 relaxed each state again in a cell of twice the area, without that search. A layer's band edges are calculated apart, in the same functional on a k-mesh, and lined up by the potential at its inner atoms. They are the bulk material's, and lack a thin layer's confinement, though a monolayer's are those of the lone sheet. A crystal's have r²SCAN's shift from spin–orbit coupling, which nothing else has, and a glass's lie in the tails of its bands. No energy has vibrations or temperature.", "known_errors": "Against 10 measured levels of dangling bonds at Si and SiC under SiO₂, HSE06 was 0.58 eV off on average (28% of the gap). That failed our check, as it did no better between like cases than predicting no change. On Si its +1/0 levels were on average 0.31 eV too low (28%), and its 0/−1 levels 0.13 eV too high (12%). On SiC those of a C adatom over a second-layer C, which may not be the measured centre, were 2.01 eV too high (62%). Against 46 measured levels of main-group defects in bulk crystals, placed in the middle of such stacks' channels, HSE06 gave a value for 43, and was 0.13 eV off on average (7% of the gap). That missed our marks, but beat predicting no change between like cases. Against 24 measured levels of transition metals placed likewise, HSE06 was 0.18 eV off on average (13% of the gap). That passed our check. Against 9 measured levels in insulators, which are less surely assigned, HSE06 gave a value for 7, and was 0.54 eV off on average (8% of the insulator's calculated gap), mostly too low. That missed our marks, but beat predicting no change between like cases. Against 36 measured valence offsets at insulators, HSE06 was 0.73 eV off on average (36% of their size), mostly too low. That missed our marks, but beat predicting no change between like cases. HSE06's isotropic hyperfine couplings were a median of 22% from 9 measured ones. That missed our marks, but beat predicting no change between like cases. This stack's HSE06 barrier for holes from Si into amorphous SiO₂, as a mean over its interfaces, is 0.61 eV (14%) under the median of 4 laboratories' measurements. This stack's HSE06 barrier for holes from amorphous HfO₂ into amorphous SiO₂, as a mean over its interfaces, is 0.54 eV (53%) under the median of 2 laboratories' measurements. This stack's HSE06 barrier for electrons from the valence edge of Si into amorphous SiO₂, as a mean over its interfaces, is 0.63 eV (15%) under the median of 2 laboratories' measurements. A 4×4 k-mesh moved r²SCAN's formation energies of seven defects by up to 0.03 eV (about 1%) in a stack on Si that is 12 Å wide, and a Si vacancy's by 0.18 eV (about 5%) in one of 11 Å. The search for forms had one round unless the method says two, and it can miss a lower one, above all in a glass. After one round, a harder search put some charge over 0.1 eV lower in r²SCAN in 18 of 70 random defects, by 0.55 eV on average (19% of those formation energies) and up to 1.3. After two, a third round did so in 8 of 50 others, by 0.47 eV on average (23% of those formation energies) and up to 1.0. A state with fewer than two unpaired electrons had our DFT code's light search for lower electronic states, and its standard one lowered none of 180 such states. In 139 defects, VASP's r²SCAN levels on the same structures differed by 0.02 eV on average (0.8% of the first layer's HSE06 gap).", "notes": ["In HSE06's charge 0 the added atom has displaced one of the stack's own, which leaves O107 as the interstitial. ", "A cell of twice the area moves HSE06's energy of charge 0 by +0.15 eV, so the values aren't converged to better than that.", "None of the other charges that were tried gave HSE06 a deep level in that range. This cell can't show a shallow level.", "The defect may have further levels in its own layer's wider gap, since a charge whose orbital lies in the bands of Si can't be kept on it here."], "conventions": "Edges, levels and orbitals count from each functional's own valence edge of Si, where that layer comes nearest to the defect. A formation energy has the Fermi level there, and exchanges atoms with O₂ molecules. Atoms keep their numbers in the clean stack. The near atoms' places count from the defect's centre, with z across the layers. Each is at its periodic image nearest that, so a bond may cross the cell's edge. An IAO charge is an atom's charge in our DFT code's intrinsic atomic orbitals.", "band_edges_eV": {"HSE06": {"Si": {"valence": 0.0, "conduction": 1.13}, "amorphous SiO₂": {"valence": -3.86, "conduction": 3.62}, "amorphous HfO₂": {"valence": -3.2, "conduction": 2.36}}, "HISS": {"Si": {"valence": 0.0, "conduction": 1.41}, "amorphous SiO₂": {"valence": -4.35, "conduction": 4.19}, "amorphous HfO₂": {"valence": -3.63, "conduction": 2.73}}, "TASK": {"Si": {"valence": 0.0, "conduction": 1.0}, "amorphous SiO₂": {"valence": -3.63, "conduction": 4.87}, "amorphous HfO₂": {"valence": -2.93, "conduction": 2.39}}, "r²SCAN": {"Si": {"valence": 0.0, "conduction": 0.76}, "amorphous SiO₂": {"valence": -3.26, "conduction": 3.1}, "amorphous HfO₂": {"valence": -2.68, "conduction": 1.77}}, "G₀W₀ from HSE06, in the bulk crystal, on HSE06's scale, with no like correction to the defect's levels": {"known_error": "G₀W₀'s edges aren't shown to be better than the hybrids'. It has no vertex terms or vibrations, its gap of Si is 1.41 eV, or 26% over the 1.12 measured at room temperature, and a start from r²SCAN made seven crystals' gaps 6 to 15% narrower.", "Si": {"valence": -0.55, "conduction": 0.86}}}, "lowest held charges as the Fermi level rises through the gap of Si": {"HSE06": ["0"], "HISS": ["0"], "TASK": ["0"], "r²SCAN": ["0"]}, "charge_states": [{"charge": "0", "formation_energy_eV": {"HSE06": -4.43, "HISS": -4.79, "r²SCAN": -4.58}, "in_HSE06": {"net_spin_moment_mu_B": 0, "atoms": [{"atom": "O290", "bonds_angstrom": {"Si175": 1.609, "Si96": 1.617}, "bond_angles_degrees": [152.0], "iao_charge": -0.91}, {"atom": "Si87", "bonds_angstrom": {"O107": 1.65, "Si93": 2.344, "Si78": 2.361, "Si79": 2.375}, "bond_angles_degrees": [96.3, 101.1, 104.9, 108.2, 120.8, 127.4], "iao_charge": 0.56, "iao_charge_in_the_clean_stack": -0.07}, {"atom": "Si96", "bonds_angstrom": {"O107": 1.615, "O99": 1.616, "O290": 1.617, "Si88": 2.346}, "bond_angles_degrees": [107.2, 107.4, 107.7, 107.7, 107.8, 118.6], "iao_charge": 1.48, "iao_charge_in_the_clean_stack": 1.08}, {"atom": "O107", "bonds_angstrom": {"Si96": 1.615, "Si87": 1.65}, "bond_angles_degrees": [135.0], "iao_charge": -0.9, "iao_charge_in_the_clean_stack": -0.9}, {"atom": "Si175", "bonds_angstrom": {"O290": 1.609, "O129": 1.609, "O205": 1.613, "O242": 1.639}, "bond_angles_degrees": [107.5, 108.8, 109.4, 109.9, 110.1, 111.1], "iao_charge": 1.85, "iao_charge_in_the_clean_stack": 1.84}], "new_bonds_angstrom": {"Si87–O107": 1.65, "Si96–O290": 1.62, "Si175–O290": 1.61}, "broken_bonds_angstrom": {"Si87–Si96": 3.02, "O107–Si175": 4.19}, "largest_move_of_a_host_atom_angstrom": {"within 5 Å": 2.39, "beyond": 0.21}, "included_correction_for_periodic_images_eV": 0.0, "near_atoms_angstrom": {"O290": [0.0, 0.0, 0.0], "Si175": [0.92, -0.49, 1.22], "Si96": [-0.62, -0.18, -1.48], "O129": [1.19, -2.06, 1.02], "O99": [-1.93, -1.12, -1.33], "O107": [-1.11, 1.27, -1.98], "O205": [2.31, 0.32, 1.19], "O242": [0.13, -0.24, 2.64], "O100": [2.22, 2.33, -0.5], "Si88": [0.73, -1.11, -3.16], "H102": [2.69, -2.11, -0.93], "Si275": [3.21, 1.45, 0.46], "Si91": [1.92, -2.73, -2.03], "O97": [0.81, -3.81, -1.43], "Si95": [-3.13, -2.13, -1.77], "Si217": [1.59, -3.51, 1.63], "Si87": [-2.16, 1.82, -3.13], "Si93": [-4.01, 2.6, -1.93], "Si78": [-0.72, 3.07, -4.51], "Si79": [-3.37, 0.3, -4.5]}}, "change of HSE06's formation energy in a cell of twice the area, eV": 0.15, "higher_forms_without_the_electronic_search": {"r²SCAN": [{"eV_higher": 0.55, "net_spin_moment_mu_B": 0, "new_bonds_angstrom": {"Si88–O107": 1.65, "Si96–O290": 1.64, "Si175–O290": 1.63}, "broken_bonds_angstrom": {"Si88–Si96": 3.05, "O107–Si175": 3.47}}, {"eV_higher": 0.91, "net_spin_moment_mu_B": 0, "new_bonds_angstrom": {"Si87–O107": 1.65, "Si93–O107": 1.64, "Si96–O290": 1.65, "Si175–O290": 1.63}, "broken_bonds_angstrom": {"Si87–Si93": 3.03, "Si96–O107": 3.15, "O107–Si175": 5.26}}, {"eV_higher": 1.26, "net_spin_moment_mu_B": 0, "new_bonds_angstrom": {"Si87–O107": 1.67, "Si88–O99": 1.64, "Si95–Si96": 2.44, "Si96–O290": 1.62, "Si175–O290": 1.62}, "broken_bonds_angstrom": {"Si87–Si96": 2.93, "Si88–Si96": 3.09, "Si95–O99": 3.4, "O107–Si175": 4.15}}]}}], "to_add_to_HSE06's_formation_energies_eV": {"with O from amorphous SiO₂ that is in equilibrium with the element Si": 4.29}, "charges_tried_and_not_held": {"HSE06": {"+1": "a hole lay in the stack's own filled states, wholly or in part"}, "r²SCAN": {"+1": "a hole lay in the stack's own filled states, wholly or in part", "−1": "an electron lay in the stack's own empty states, wholly or in part", "−2": "an electron lay in the stack's own empty states, wholly or in part"}}, "agreement_of_the_functionals": {"formation_energies_of_one_sign": "1 of 1"}, "run_times": ["r²SCAN relaxation in our DFT code, 3 runs (289 to 290 atoms): 156 to 892 s each on 16 vCPUs (AMD EPYC, Intel Xeon).", "search of the defect's forms with the learned potential PET-MAD, 2 runs (290 atoms): 663 to 998 s each on 16 vCPUs (AMD EPYC, Intel Xeon).", "r²SCAN single point with a search for lower states in our DFT code, 2 runs (289 to 290 atoms): 184 to 214 s each on 32 vCPUs (AMD EPYC).", "r²SCAN rough single points on the proposed forms in our DFT code, 4 runs (290 atoms): 52 to 675 s each on 16 vCPUs (AMD EPYC, Intel Xeon).", "relaxations with a learned potential, and not DFT, 2 runs (290 atoms): 7 to 11 s each on one shared H100.", "r²SCAN relaxation in our DFT code, 10 runs (289 to 290 atoms): 14 to 43 s each on one H100.", "HSE06 relaxation in our DFT code (289 atoms): 481 s on 32 vCPUs (AMD EPYC).", "HSE06 single point with a search for lower states in our DFT code, 2 runs (289 to 290 atoms): 74 to 77 s each on one H100.", "HSE06 relaxation in our DFT code, 3 runs (290 to 579 atoms): 25 to 83 s each on one H100.", "HISS single point with a search for lower states in our DFT code (290 atoms): 93 s on one H100.", "HISS single point with a search for lower states in our DFT code (289 atoms): 100 s on one H200.", "TASK single point with a search for lower states in our DFT code (290 atoms): 24 s on one H100.", "TASK single point with a search for lower states in our DFT code (289 atoms): 215 s on 32 vCPUs (AMD EPYC).", "HSE06 relaxation in our DFT code (578 atoms): 81 s on one H200."]}